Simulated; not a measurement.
{"formula": "Sr5(BO3)3F", "space_group": "Pnma", "property": "elastic stiffness", "method": {"name": "r²SCAN, from the stresses under strains of about 1% with the atoms relaxed, at 0 K", "program": "dft", "known_error": "In our tests of r²SCAN on semiconductors and insulators without moments, the bulk modulus was typically 6% from the measured one (167 crystals), and the shear modulus 4%, mostly too high (57)."}, "notes": ["The constants are the independent ones, in Voigt's notation, with x along a and y in the plane of a and b.", "The first three moduli are a polycrystal's, as Hill's means of Reuss's and Voigt's bounds, and they give the sound speeds and the Debye temperature. The hydrostatic bulk modulus is a single crystal's, in the limit of zero pressure. The minimum conductivity is Cahill's estimate of what vibrations alone would carry in the same solid fully disordered, at high temperature, and isn't the crystal's.", "An elastically stable crystal can still have unstable vibrations.", "The remaining notes are on the crystal's structure and ground state.", "The gap in r²SCAN is typically 20 to 30% too narrow, by our tests."], "values": {"bulk_modulus_GPa": 72.4, "shear_modulus_GPa": 34.4, "young_modulus_GPa": 89.1, "poisson_ratio": 0.29, "elastically_stable": true, "elastic_constants_GPa": {"C11": 118, "C12": 35.2, "C13": 59.6, "C22": 108, "C23": 41.6, "C33": 173, "C44": 26.2, "C55": 31.6, "C66": 31.3}, "density_g_per_cm3": 4.21, "hydrostatic_bulk_modulus_GPa": 70.0, "bulk_modulus_bounds_GPa": [70.0, 74.7], "shear_modulus_bounds_GPa": [33.4, 35.3], "universal_anisotropy_index": 0.35, "bulk_over_shear_modulus": 2.1, "young_moduli_along_x_y_z_GPa": [92.7, 94.0, 137], "linear_compressibilities_along_x_y_z_per_TPa": [5.34, 6.58, 2.36], "longitudinal_sound_speed_km_per_s": 5.3, "transverse_sound_speed_km_per_s": 2.86, "mean_sound_speed_km_per_s": 3.19, "debye_temperature_K": 395, "minimum_lattice_thermal_conductivity_W_per_m_K": 1.1}, "structure": {"cell": {"a": 7.23, "b": 14.07, "c": 9.818}, "sites": [["Sr", "4c", 0.2111, 0.25, 0.0195], ["Sr", "8d", 0.0288, 0.6126, 0.2532], ["Sr", "8d", 0.2483, 0.6199, 0.8741], ["B", "4c", 0.2179, 0.25, 0.6107], ["B", "8d", 0.1994, 0.0387, 0.0615], ["O", "4c", 0.0563, 0.25, 0.5373], ["O", "4c", 0.2153, 0.25, 0.7518], ["O", "4c", 0.3853, 0.25, 0.5447], ["O", "8d", 0.092, 0.0899, 0.1518], ["O", "8d", 0.219, 0.0449, 0.6041], ["O", "8d", 0.2231, 0.0694, 0.9286], ["F", "4c", 0.3656, 0.25, 0.2358]], "relaxed_in": "r²SCAN", "starting_structure": "a measured one from the Crystallography Open Database"}, "ground_state": {"method": "r²SCAN", "program": "dft", "energy_above_hull_meV_per_atom": 3, "magnetic_order": "none"}, "run_times": {"this_property": ["r²SCAN relaxation in a fixed cell for the elastic constants, 7 runs (72 atoms, 16 k-points): from 19 s (1 step) to 58 s (5 steps) on 16 vCPUs (AMD EPYC), summing to 5.7 min."]}}